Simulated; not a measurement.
{"series": "The ions of Cu(PF3)X, in the gas", "what_changes": "the ligand X", "about": "These values are gathered from the members' own records, and the series may have further members that aren't given here. A pair of members is compared in the methods that have both. The methods disagree on it if two put it in opposite orders, each by more than any stated margin, and it's otherwise too close to tell if one is within that margin. Signs are counted likewise. A percentage is null where the mean size is within the margin. Agreement between methods doesn't show that they're right.", "quantities": [{"quantity": "the vertical ionisation energy, in eV", "methods_and_checks": ["Single points in PySCF, in a triple-zeta basis with diffuse functions (quadruple zeta for CCSD(T)), on ωB97X-D3(BJ) structures, with a shared spin–orbit shift and, unless the value is vertical, zero-point energy. A member may never have been made. The check that follows covers only the members that are marked as within it. On 24 measured vertical ionisation energies of transition metals' compounds (d⁰ and d¹⁰ halides and oxides, metallocenes and two carbonyls), ωB97M-V is off by a mean of 0.22 eV (2.3%), which passes the limit of 5% that was set beforehand, as do its trends."], "members": [{"member": "CuCp(PF3) (X = Cp)", "ωB97M-V": 8.13, "PBE0-D3(BJ)": 8.08, "r²SCAN-D4": 8.05, "B2GP-PLYP-D3(BJ)": 8.26}, {"member": "CuCl(PF3) (X = Cl)", "ωB97M-V": 10.09, "PBE0-D3(BJ)": 9.98, "r²SCAN-D4": 9.93, "B2GP-PLYP-D3(BJ)": 10.18, "CCSD(T)": 10.19}, {"member": "Cu(acac)(PF3) (X = acac, acetylacetonato)", "note": "In r²SCAN-D4, Cu(acac)(PF3)⁺ at the neutral's structure slid away from the electronic state that it started in.", "ωB97M-V": 8.33, "PBE0-D3(BJ)": 8.29, "r²SCAN-D4": 7.96, "B2GP-PLYP-D3(BJ)": 8.48}, {"member": "Cu(nacnac)(PF3) (X = nacnac, N,N'-dimethyl-2,4-pentanediiminato)", "note": "In the reference determinant of B2GP-PLYP-D3(BJ), Cu(nacnac)(PF3)⁺ at the neutral's structure is a mixture of spins (⟨S²⟩ is 0.94, against 0.75 for a pure doublet), which makes B2GP-PLYP-D3(BJ) less sure.", "ωB97M-V": 6.84, "PBE0-D3(BJ)": 6.79, "r²SCAN-D4": 6.79, "B2GP-PLYP-D3(BJ)": 7.07}], "agreement": {"margin": 0.05, "all methods": {"on_each_member's_sign": {"agree": 4, "disagree": 0}, "on_each_pair's_order": {"agree": 5, "disagree": 1}}, "PBE0-D3(BJ) against ωB97M-V": {"on_each_member's_sign": {"agree": 4, "disagree": 0}, "on_each_pair's_order": {"agree": 6, "disagree": 0}, "mean_difference": -0.0625, "mean_absolute_difference_as_percent_of_the_mean_size": 0.7, "mean_absolute_difference_in_changes_between_members_as_percent_of_their_mean_size": 2.1}, "r²SCAN-D4 against ωB97M-V": {"on_each_member's_sign": {"agree": 4, "disagree": 0}, "on_each_pair's_order": {"agree": 5, "disagree": 1}, "mean_difference": -0.165, "mean_absolute_difference_as_percent_of_the_mean_size": 2.0, "mean_absolute_difference_in_changes_between_members_as_percent_of_their_mean_size": 10.5}, "B2GP-PLYP-D3(BJ) against ωB97M-V": {"on_each_member's_sign": {"agree": 4, "disagree": 0}, "on_each_pair's_order": {"agree": 6, "disagree": 0}, "mean_difference": 0.15, "mean_absolute_difference_as_percent_of_the_mean_size": 1.8, "mean_absolute_difference_in_changes_between_members_as_percent_of_their_mean_size": 4.4}}}, {"quantity": "the adiabatic ionisation energy, in eV", "methods_and_checks": ["Single points in PySCF, in a triple-zeta basis with diffuse functions (quadruple zeta for CCSD(T)), on ωB97X-D3(BJ) structures, with a shared spin–orbit shift and, unless the value is vertical, zero-point energy. A member may never have been made. Each ion has the lowest form that any start reached. Other isomers weren't searched for, and may lie lower. The check that follows covers only the members that are marked as within it. On 23 measured adiabatic ionisation energies of transition metals' compounds (small oxides, carbonyls, Cp compounds and three monofluorides), ωB97M-V is off by a mean of 0.22 eV (2.9%), which passes the limit of 5% that was set beforehand, as do its trends."], "members": [{"member": "CuCp(PF3) (X = Cp)", "ωB97M-V": 7.81, "PBE0-D3(BJ)": 7.79, "r²SCAN-D4": 7.84, "B2GP-PLYP-D3(BJ)": 8.02}, {"member": "CuCl(PF3) (X = Cl)", "note": "The double hybrid lies 1.13 eV outside the other functionals' range for this value. Either side may be wrong, as where one determinant describes a species badly. In B2GP-PLYP-D3(BJ) the adiabatic ionisation energy is above the vertical one, by up to 0.85 eV in electronic energy, which a method's own lowest structures and states couldn't give. These are single points on ωB97X-D3(BJ)'s, so at least one of the two values is poor there. Its own record has more doubts.", "ωB97M-V": 9.91, "PBE0-D3(BJ)": 9.76, "r²SCAN-D4": 9.74, "B2GP-PLYP-D3(BJ)": 11.04, "CCSD(T)": 10.24}, {"member": "Cu(acac)(PF3) (X = acac, acetylacetonato)", "ωB97M-V": 7.88, "PBE0-D3(BJ)": 7.88, "r²SCAN-D4": 7.98, "B2GP-PLYP-D3(BJ)": 8.05}, {"member": "Cu(nacnac)(PF3) (X = nacnac, N,N'-dimethyl-2,4-pentanediiminato)", "note": "In the reference determinant of B2GP-PLYP-D3(BJ), Cu(nacnac)(PF3)⁺ is a mixture of spins (⟨S²⟩ is 0.91, against 0.75 for a pure doublet), which makes B2GP-PLYP-D3(BJ) less sure.", "ωB97M-V": 6.66, "PBE0-D3(BJ)": 6.64, "r²SCAN-D4": 6.71, "B2GP-PLYP-D3(BJ)": 6.92}], "agreement": {"margin": 0.05, "all methods": {"on_each_member's_sign": {"agree": 4, "disagree": 0}, "on_each_pair's_order": {"agree": 5, "disagree": 0, "too_close_to_tell": 1}}, "PBE0-D3(BJ) against ωB97M-V": {"on_each_member's_sign": {"agree": 4, "disagree": 0}, "on_each_pair's_order": {"agree": 6, "disagree": 0}, "mean_difference": -0.0475, "mean_absolute_difference_as_percent_of_the_mean_size": 0.6, "mean_absolute_difference_in_changes_between_members_as_percent_of_their_mean_size": 4.6}, "r²SCAN-D4 against ωB97M-V": {"on_each_member's_sign": {"agree": 4, "disagree": 0}, "on_each_pair's_order": {"agree": 6, "disagree": 0}, "mean_difference": 0.0025, "mean_absolute_difference_as_percent_of_the_mean_size": 1.1, "mean_absolute_difference_in_changes_between_members_as_percent_of_their_mean_size": 8.5}, "B2GP-PLYP-D3(BJ) against ωB97M-V": {"on_each_member's_sign": {"agree": 4, "disagree": 0}, "on_each_pair's_order": {"agree": 5, "disagree": 0, "too_close_to_tell": 1}, "mean_difference": 0.442, "mean_absolute_difference_as_percent_of_the_mean_size": 5.5, "mean_absolute_difference_in_changes_between_members_as_percent_of_their_mean_size": 29.8}}}, {"quantity": "the adiabatic electron affinity, in eV", "methods_and_checks": ["Single points in PySCF, in a triple-zeta basis with diffuse functions (quadruple zeta for CCSD(T)), on ωB97X-D3(BJ) structures, with a shared spin–orbit shift and, unless the value is vertical, zero-point energy. A member may never have been made. Each ion has the lowest form that any start reached. Other isomers weren't searched for, and may lie lower. The check that follows covers only the members that are marked as within it. On 36 measured adiabatic electron affinities of transition metals' compounds (mostly oxides and carbonyls, with only two halides), ωB97M-V is off by a mean of 0.20 eV (9.8%), which passes the limit of 12% that was set beforehand, as do its trends."], "members": [{"member": "CuCp(PF3) (X = Cp)", "ωB97M-V": 0.24, "PBE0-D3(BJ)": 0.33, "r²SCAN-D4": 0.29, "B2GP-PLYP-D3(BJ)": 0.08}, {"member": "CuCl(PF3) (X = Cl)", "ωB97M-V": 0.96, "PBE0-D3(BJ)": 1.09, "r²SCAN-D4": 1.07, "B2GP-PLYP-D3(BJ)": 0.89, "CCSD(T)": 0.83}, {"member": "Cu(acac)(PF3) (X = acac, acetylacetonato)", "ωB97M-V": 0.26, "PBE0-D3(BJ)": 0.38, "r²SCAN-D4": 0.36, "B2GP-PLYP-D3(BJ)": 0.13}, {"member": "Cu(nacnac)(PF3) (X = nacnac, N,N'-dimethyl-2,4-pentanediiminato)", "ωB97M-V": 0.04, "PBE0-D3(BJ)": 0.12, "r²SCAN-D4": 0.09, "B2GP-PLYP-D3(BJ)": -0.14}], "agreement": {"margin": 0.05, "all methods": {"on_each_member's_sign": {"agree": 3, "disagree": 1}, "on_each_pair's_order": {"agree": 5, "disagree": 0, "too_close_to_tell": 1}}, "PBE0-D3(BJ) against ωB97M-V": {"on_each_member's_sign": {"agree": 3, "disagree": 0, "too_close_to_tell": 1}, "on_each_pair's_order": {"agree": 5, "disagree": 0, "too_close_to_tell": 1}, "mean_difference": 0.105, "mean_absolute_difference_as_percent_of_the_mean_size": 28.0, "mean_absolute_difference_in_changes_between_members_as_percent_of_their_mean_size": 6.5}, "r²SCAN-D4 against ωB97M-V": {"on_each_member's_sign": {"agree": 3, "disagree": 0, "too_close_to_tell": 1}, "on_each_pair's_order": {"agree": 5, "disagree": 0, "too_close_to_tell": 1}, "mean_difference": 0.0775, "mean_absolute_difference_as_percent_of_the_mean_size": 20.7, "mean_absolute_difference_in_changes_between_members_as_percent_of_their_mean_size": 8.3}, "B2GP-PLYP-D3(BJ) against ωB97M-V": {"on_each_member's_sign": {"agree": 3, "disagree": 0, "too_close_to_tell": 1}, "on_each_pair's_order": {"agree": 5, "disagree": 0, "too_close_to_tell": 1}, "mean_difference": -0.135, "mean_absolute_difference_as_percent_of_the_mean_size": 36.0, "mean_absolute_difference_in_changes_between_members_as_percent_of_their_mean_size": 12.9}}}, {"quantity": "the peak of the total cross section for ionisation by electrons, in Å²", "methods_and_checks": ["The binary-encounter-Bethe (BEB) model, on PySCF's Hartree–Fock orbitals with its threshold moved to DFT's ionisation energy, or on G₀W₀'s levels from ωB97X-D3(BJ). Both have core potentials beyond Ne. On 1 measured peak cross section of a transition metal's compound, BEB on Hartree–Fock's levels is off by 0.30 Å² (2.0%), but that is too few to judge."], "members": [{"member": "CuCp(PF3) (X = Cp)", "BEB on Hartree–Fock's levels": 17.3, "BEB on G₀W₀'s levels": 20.9}, {"member": "CuCl(PF3) (X = Cl)", "BEB on Hartree–Fock's levels": 10.8, "BEB on G₀W₀'s levels": 12.3}, {"member": "Cu(acac)(PF3) (X = acac, acetylacetonato)", "BEB on Hartree–Fock's levels": 20.4, "BEB on G₀W₀'s levels": 24.9}, {"member": "Cu(nacnac)(PF3) (X = nacnac, N,N'-dimethyl-2,4-pentanediiminato)", "BEB on Hartree–Fock's levels": 27.6, "BEB on G₀W₀'s levels": 32.7}], "agreement": {"BEB on G₀W₀'s levels against BEB on Hartree–Fock's levels": {"on_each_member's_sign": {"agree": 4, "disagree": 0}, "on_each_pair's_order": {"agree": 6, "disagree": 0}, "mean_difference": 3.67, "mean_absolute_difference_as_percent_of_the_mean_size": 19.3, "mean_absolute_difference_in_changes_between_members_as_percent_of_their_mean_size": 21.9}}}, {"quantity": "the mean static electronic polarisability, in Å³", "methods_and_checks": ["ωB97M-V without its VV10 term, in PySCF, with all electrons in x2c-TZVPPall and diffuse functions. The polarisability is the electronic part alone, from the dipole in small static fields. The check that follows covers only the members that are marked as within it. On 16 measured polarisabilities (of hydrides, halides, three metallocenes and OsO4), ωB97M-V is off by a mean of 0.31 Å³ (3.6%), which passes the limit of 6% that was set beforehand, as do its trends."], "members": [{"member": "CuCp(PF3) (X = Cp)", "ωB97M-V": 15.4}, {"member": "CuCl(PF3) (X = Cl)", "ωB97M-V": 9.33}, {"member": "Cu(acac)(PF3) (X = acac, acetylacetonato)", "ωB97M-V": 17.8}, {"member": "Cu(nacnac)(PF3) (X = nacnac, N,N'-dimethyl-2,4-pentanediiminato)", "ωB97M-V": 23.8}]}]}